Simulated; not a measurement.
{"formula": "KNiH9C2O10", "space_group": "P-1", "property": "relaxed structure and formation energy", "method": {"name": "r²SCAN+U (U = 2.4 eV on Ni)", "program": "dft", "known_error": "On oxides and halides with a U in our tests, it missed measured formation enthalpies by 0.03 eV per atom and volumes by 1% on average. Its competing phases and elements may have used any of our builds. Put on one zero, their energies agreed within 0.13 meV per atom in nine of ten, but about one magnetic run in fifty ended in another state."}, "notes": ["The hull is built from a list of measured and predicted phases of these elements, in the same method. Most of those were relaxed by a learned potential and then loosely by DFT, which in a few left the potential's cell as it was.", "The energies of the metals with a U, and of O₂, F₂ and Cl₂, each have a shift that is fitted to measured formation enthalpies.", "The formation energy leaves out zero-point energy, which matters with so much hydrogen.", "A label such as H1 counts that element's sites, in the structure's order.", "The formation energy is relative to bcc K, Ni's fitted energy, H₂ molecules, graphite and O₂'s fitted energy.", "Our list of phases has no other structure of this formula, so none was compared.", "The relaxed crystal is itself among the listed phases, one from the Materials Project.", "In our tests on oxides of divalent Mn or Ni, the gap in r²SCAN with a U was mostly too narrow, by up to 1.8 eV.", "r²SCAN+U can choose the wrong magnetic order, or give one to a crystal that really has none."], "caution": "Some of these results are doubtful; see the notes after them.", "values": {"formation_energy_eV_per_atom": -1.343, "energy_above_hull_meV_per_atom": 0, "band_gap_eV": 4.54, "gap_is_direct": false, "least_direct_gap_eV": 5.03, "density_g_per_cm3": 2.35, "volume_Å3_per_atom": 8.93, "magnetic_order": "ferromagnetic", "kind_of_order_is_decided_in_this_method": false, "net_moment_μB_per_formula_unit": 2.0, "dimensions_of_bonding": 3, "is_polar": false, "nearest_neighbours_Å": {"H–O": 0.98, "C–O": 1.27, "Ni–O": 2.05, "K–O": 2.83}, "neighbours": {"K": "12 O at 2.83 to 3.31 Å", "Ni": "6 O (2 at 2.05, 2 at 2.06 and 2 at 2.08 Å) [NiO₆ octahedron, angles 86 to 94°]", "H1": "2 O at 1.20 Å (180° apart)", "H2": "1 O at 0.98 Å, facing 1 O at 1.93 Å (O–H···O 172°)", "H3, H4 and H5": "1 O at 0.99 to 1.00 Å, facing 1 O at 1.66 to 1.71 Å (O–H···O 162 to 176°)", "C": "3 O (1 at 1.27, 1 at 1.28 and 1 at 1.32 Å)", "O1": "2 H at 0.98 and 1.00 Å (107° apart), 1 Ni at 2.08 Å and 1 K at 3.08 Å", "O2": "1 H at 1.20 Å, 1 C at 1.32 Å and 1 K at 2.85 Å", "O3": "1 C at 1.28 Å, 1 Ni at 2.06 Å (C–O–Ni 128°) and 1 K at 3.16 Å", "O4": "1 C at 1.27 Å and 1 K at 2.99 Å", "O5": "2 H at 0.99 Å (110° apart), 1 Ni at 2.05 Å and 2 K at 2.83 and 3.31 Å"}, "shortest_distances_of_other_pairs_Å": {"K–Ni": 3.78}, "lowest_mixture_of_other_formulas": [{"formula": "H2O", "space_group": "Cmc2_1", "share_of_atoms": 0.522, "formation_energy_eV_per_atom": -1.094, "structure_is_from": "the Materials Project"}, {"formula": "KHCO3", "space_group": "P-1", "share_of_atoms": 0.261, "formation_energy_eV_per_atom": -1.703, "structure_is_from": "the Materials Project"}, {"formula": "NiCO3", "space_group": "R-3c", "share_of_atoms": 0.217, "formation_energy_eV_per_atom": -1.506, "structure_is_from": "the Materials Project"}], "energy_above_that_mixture_meV_per_atom": 0}, "structure": {"cell": {"a": 5.335, "b": 6.618, "c": 6.928, "alpha": 63.34, "beta": 90.42, "gamma": 72.32}, "sites": [["K", "1a", 0, 0, 0], ["Ni", "1h", 0.5, 0.5, 0.5], ["H", "1c", 0, 0.5, 0], ["H", "2i", -0.0076, 0.3398, 0.4243], ["H", "2i", 0.1997, 0.7941, 0.5956], ["H", "2i", 0.3641, 0.2536, 0.8734], ["H", "2i", 0.4238, 0.0855, 0.7559], ["C", "2i", 0.3695, 0.3086, 0.2053], ["O", "2i", 0.1381, 0.7321, 0.504], ["O", "2i", 0.1998, 0.3279, 0.0536], ["O", "2i", 0.2831, 0.4387, 0.2983], ["O", "2i", 0.3945, 0.8386, 0.7497], ["O", "2i", 0.4694, 0.2117, 0.7721]], "relaxed_in": "r²SCAN+U (U = 2.4 eV on Ni)", "before_relaxation": {"source": "a calculated one from the Open Quantum Materials Database", "space_group": "P-1", "cell": {"a": 5.227, "b": 6.548, "c": 6.847, "alpha": 61.96, "beta": 89.64, "gamma": 72.51}, "sites": [["K", "1a", 0, 0, 0], ["Ni", "1h", 0.5, 0.5, 0.5], ["H", "1c", 0, 0.5, 0], ["H", "2i", 0.0019, 0.344, 0.4212], ["H", "2i", 0.195, 0.7973, 0.5952], ["H", "2i", 0.3569, 0.2527, 0.8766], ["H", "2i", 0.4161, 0.0823, 0.7542], ["C", "2i", 0.373, 0.3061, 0.2061], ["O", "2i", 0.132, 0.7336, 0.5022], ["O", "2i", 0.2, 0.3227, 0.0542], ["O", "2i", 0.281, 0.4403, 0.2971], ["O", "2i", 0.3837, 0.8423, 0.7473], ["O", "2i", 0.4664, 0.209, 0.773]]}}, "notes_on_the_results": {"notes": ["DFT reaches this structure both by itself and after a learned potential has taken the relaxation's first steps. Its relaxation looked for no distortion of lower symmetry, except any that an order of spins or orbitals brings. A separate calculation of its harmonic phonons, in the same method, gave an imaginary mode. That may mean that the crystal would distort at 0 K, but in a metal or a magnet it can also be only an error of that calculation. These values are for the structure as given.", "Another state ties with parallel spins, which are shown by convention.", "The lowest orders that were compared lie within 1 meV per magnetic atom of each other, so in this method the crystal would order only below about 10 K, if at all, unless other pairs of spins couple more strongly.", "Through its 6 O, Ni shares corners with 2 C. Through its 3 O, C shares a corner with 1 Ni. That count leaves out K.", "The magnetic order is undecided, since the lowest states are too close to rank with confidence.", "The gap depends on the order: in r²SCAN+U and on the same k-points, another state, with opposed spins and no net moment, has a gap that is 0.13 eV wider.", "Occupations of the d shells' natural orbitals, out of 1 for each spin, with U = 2.4 eV on Ni: Ni, majority 1.00 × 5 and minority 1.00 × 3, 0.13, 0.12.", "The band gap runs from the top of the valence bands at the zone-boundary point k = (0.5, 0.5, 0) in the majority spin to the bottom of the conduction bands at the zone-boundary point k = (0.5, 0.5, 0.5) in the other. The least direct gap within one spin lies at a point near k = (0.4, 0.42, −0.21). Here k is in the reciprocal axes of the conventional cell."]}, "run_times": {"relaxation_and_ground_state": ["The learned potential PET-OMat, first guess at the structure, which DFT may not use (23 atoms): 19 s on 4 vCPUs (AMD EPYC).", "r²SCAN+U single point, 16 runs (spin-polarised): from 7 s (23 atoms, 60 k-points, light settings) to 28 s (23 atoms, 210 k-points) on 16 vCPUs, summing to 3.6 min.", "r²SCAN+U single point (23 atoms, 60 k-points, light settings): 16 s on 4 vCPUs (AMD EPYC).", "r²SCAN+U relaxation, 3 runs (23 atoms, spin-polarised): from 11 s (60 k-points, 2 steps) to 37 s (48 k-points, 9 steps) on 16 vCPUs, summing to 59 s.", "r²SCAN+U single point with band energies, 3 runs (23 atoms, 210 k-points, spin-polarised): from 19 s (bands at 60 k-points) to 32 s (bands at 192 k-points) on 16 vCPUs (AMD EPYC), summing to 70 s.", "Together these used 94 vCPU-minutes."]}}